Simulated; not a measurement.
{"formula": "La2OS2", "space_group": "Ibam", "property": "refractive index and optical absorption", "method": {"name": "r²SCAN by independent particles, moved to HSE06's gap, without excitons, local fields, phonons or spin–orbit coupling", "program": "dft", "known_error": "In our tests on 54 crystals with direct gaps over 1.2 eV, it missed the refractive index measured below the gap by 3% on average, while Abbe numbers were about a quarter too high, and absorption near the edge was often only half the measured."}, "notes": ["r²SCAN misplaces the f levels of La, so the transitions from or to them are unreliable.", "The onsets share the error of HSE06's gap. In our tests on 150 semiconductors to which it gave 1 to 4 eV, HSE06 missed the measured gap by 0.3 eV on average, and was up to about 1 eV too narrow in ionic ones.", "Coordinates of k are in the reciprocal axes of the conventional cell.", "The remaining notes are on the crystal's structure and ground state.", "The gap in r²SCAN is typically 20 to 30% too narrow, by our tests."], "caution": "The crystal's structure or ground state is in some doubt; see the notes after the results.", "structure": {"cell": {"a": 6.516, "b": 11.687, "c": 5.938}, "sites": [["La", "8j", 0.2111, 0.1077, 0], ["O", "4a", 0, 0, 0.25], ["S", "8j", 0.1636, 0.3551, 0]], "relaxed_in": "r²SCAN", "starting_structure": "a calculated one from the Alexandria database"}, "values": {"refractive_index_at_long_wavelengths": 2.39, "electronic_permittivity": 5.69, "refractive_index_at_589_nm": 2.51, "refractive_index_at_589_nm_by_polarisation": {"along a": 2.47, "along b": 2.58, "along c": 2.49}, "birefringence_at_long_wavelengths": 0.088, "birefringence_at_589_nm": 0.105, "abbe_number": null, "onset_of_direct_absorption_at_1_per_μm_eV": 2.96, "onset_above_band_gap_eV": 1.04, "onset_of_direct_absorption_at_10_per_μm_eV": 4.1, "direct_absorption_at_589_nm_per_μm": 0, "efficiency_of_an_ideal_solar_cell_0.5_μm_thick_by_direct_absorption_percent": 4.9}, "ground_state": {"method": "r²SCAN", "program": "dft", "energy_above_hull_meV_per_atom": 26, "magnetic_order": "none"}, "notes_on_the_results": {"notes": ["Every transition is moved up by 0.48 eV, which makes the least direct gap 2.19 eV, as in HSE06. The band gap in HSE06 is 1.92 eV, and without phonons nothing is absorbed between the two.", "The transition across r²SCAN's least direct gap, at the zone-boundary point k = (0, 1, 0), is weak: its Kane energy 2|p|²/m is 0.06 eV, as a mean over polarisations (0.19 along a, 0.00 along b and 0.00 along c). That is summed over the 2 transitions within about 0.03 eV of the lowest. The first transition at that point whose mean Kane energy is 1 eV or more lies 0.74 eV higher.", "Direct absorption that is under 1 per μm, but can still matter in a thick piece, begins at the least direct gap of 2.19 eV.", "Some polarisation reaches 1 per μm at 2.93 eV, and at 3.73 eV all of them do, a spread of 0.80 eV. By axis, it is first reached at 3.73 eV along a, 3.06 eV along b and 2.93 eV along c.", "Up to 9 eV, the mean ε₂, smoothed by 0.1 eV, has peaks of 8.7 at 5.1 eV and 8.6 at 7.1 eV.", "The mean index rises by 0.1063 from 656 to 486 nm, for an Abbe number of 14.2, which doesn't count, since the crystal absorbs at or near those wavelengths.", "Sunlight (AM1.5G) offers 16.4 mA/cm² above the band gap of 1.92 eV, of which a film 500 nm thick on a mirror, with no reflection at its front, absorbs 3.4 by direct transitions. With only the radiative loss of a perfect absorber with that gap, a film's efficiency would be 4.9%.", "The remaining notes are on the crystal's structure and ground state.", "The crystal lies 26 meV per atom above another structure of this formula, one from the Materials Project in space group P2_1/c."]}, "run_times": {"this_property": ["HSE06 single point with band energies (10 atoms, 75 k-points, bands at 3 k-points): 16 s on 16 vCPUs (AMD EPYC).", "r²SCAN single point with independent-particle optics (10 atoms, 75 k-points, 131 bands, k·p interpolation between the k-points): 68 s on 4 vCPUs (AMD EPYC).", "r²SCAN single point with independent-particle optics (10 atoms, 75 k-points, 1 k-point for the optics, 66 empty bands): 15 s on 4 vCPUs (AMD EPYC).", "Together these used 9.8 vCPU-minutes."]}}